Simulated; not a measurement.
{"fragment": "CH3O", "formula": "CH3O", "covered_by": "acac*, 3 in the cell, or 1.8 a nm²", "abbreviations": {"acac": "acetylacetonate, C5H7O2"}, "face": "Mo(321)", "about": "Part of a network of reactions for the thermal atomic layer deposition of Mo on itself. The slab was cut from the crystal at rev-vdW-DF2's lattice (a = 3.149 Å), and is 8.2 Å thick, with its lowest 45% of atoms held. It has narrow (110) terraces, between close-packed steps. In rev-vdW-DF2's tests of this slab with Cl, CO and an adatom, a finer k-mesh than the energies' moved an energy of adsorption by up to 0.02 eV (0.9%), a wider cell (where the site was the same) by 0.010 eV (0.5%), and more held layers by 0.007 eV (0.4%), where the percentages are of those energies' mean size.", "method": "Plane-wave PAW DFT in our DFT code. rev-vdW-DF2 made the structures and vibrations, from starts that learned potentials proposed, and r²SCAN+rVV10, optB88-vdW and RPBE are single points on those structures. optB88-vdW is close kin to rev-vdW-DF2, so their agreement shows little. RPBE has no dispersion, so it binds large fragments too weakly, to the slab and to each other. A star marks what is adsorbed. Energies are electronic, with no zero-point energy unless they say so. PET-MAD ran with D3 dispersion. The slab is Mo99, with its lowest 45 atoms held, in a cell of 1.67 nm² by 27.5 Å, with a dipole correction. Its k-mesh is 2×2 shifted for structures and 2×2 shifted for energies, which are extrapolated from a Gaussian smearing of 0.2 eV. Each energy had a search for lower electronic states. rev-vdW-DF2's also tested for a magnet, and the other methods have spin only where it found one. In a bond or a structure the slab's atoms are marked (s) and the layer's (l), and z is from the slab's highest atom under the layer alone. Atoms count as bonded within 1.22 times the sum of their covalent radii plus 0.1 Å, and hollows of different stacking aren't told apart. Wavenumbers are with the slab held still, so by the reduced mass the stretch of a bond to one of its atoms is too low, by up to about half where that atom is much the lighter. The layer is held still too, so the stretch of a heavy atom's bond to one of its light atoms can be several times too low. The layer's copies are spectators, and whatever the equation names is added to them. Every structure has that same count, which stay whole on the slab but are arranged anew, and its energy is taken against the layer alone, as its own search arranged it, which needn't be the lowest way. What is added can squeeze the spectators into the rest of a small cell, which can cost more than on a wide face at this coverage. Only a metal atom that is added, bare or in a complex, may bond to spectators, and not if one of its ligands is their like. Any other bond to one counts as another species, and so as another step. Whether such a layer would form, or last at a process's temperature, isn't tested here.", "the_layer_alone_in_rev-vdW-DF2": {"copies_by_their_bonds": {"C to 1 Mo; C to 2 Mo (×2); O to 2 Mo (×2)": 2, "O to 2 Mo (×2)": 1}}, "known_errors": ["Against 9 binding energies of H, O and small molecules on Ru, Rh and Ir, derived from measurements, the mean absolute error was 0.33 eV (29% of the mean size) in rev-vdW-DF2, 0.49 (43%) in r²SCAN+rVV10, 0.33 (29%) in optB88-vdW and 0.29 (25%) in RPBE. In rev-vdW-DF2, all of them were too strong. RPBE's error is mostly that of NH₃ and two alkanes, which it binds too weakly or not at all. In rev-vdW-DF2, 7 differences between them of over 0.2 eV (0.61 on average) were 25% off, and 100% had the right sign. So rev-vdW-DF2 missed our pass mark (0.2 eV and 25%, with differences under 50% off and 85% right in sign). Trends between faces are barely tested. No measured case had a halogen, a precursor or a large ligand, or was on Mo or a compound.", "That check is of clean faces. Among spectators only two values were checked, water's binding among O on Ru and CO's barrier to burning among O on Rh (with 0.44 of a layer, against the measured 0.5), and the mean absolute error was 0.18 eV (20% of the mean size) in rev-vdW-DF2, 0.33 (37%) in r²SCAN+rVV10, 0.18 (21%) in optB88-vdW and 0.27 (30%) in RPBE. These are too few for a pass.", "A lower arrangement may exist. A fragment that is no step's reactant has seldom had such a start.", "Of 161 random states and tops on covered faces, a search twice as long from another seed found one lower by over 0.1 eV for 29 (18%), by 1.12 eV at most, and only a higher one for 25. It found one for 1 of the 2 that had none.", "In 14 random cases with no spin in the narrower cells, VASP's r²SCAN+rVV10 gave the saddles' heights over their two ends within 0.008 eV of this program's on average (1.0% of their mean size), and 0.04 eV at worst."], "search": "The learned potential PET-MAD relaxed 65 starts, and then 32 changes to the lowest. Some were set aside, as a spectator broke up (5 starts); it broke up (1 start); it bonded to a spectator (1 start). Another learned potential relaxed the lowest again. DFT relaxed 4 of the proposed structures.", "reaction": "CH4(g) + H2O(g) → CH3O* + 1.5 H2(g)", "its_energy_eV": {"covered": {"rev-vdW-DF2": -0.85, "r²SCAN+rVV10": -0.91, "optB88-vdW": -0.96, "RPBE": -0.12, "range": "0.84 eV, 118% of their mean size (0.11 eV without RPBE)", "signs": "agree"}, "clean": {"rev-vdW-DF2": -0.82, "r²SCAN+rVV10": -0.89, "optB88-vdW": -0.92, "RPBE": -0.17}}, "rise_from_the_clean_face_eV": {"rev-vdW-DF2": -0.02, "r²SCAN+rVV10": -0.02, "optB88-vdW": -0.04, "RPBE": 0.06, "range": "0.10 eV, of values near zero (0.02 eV without RPBE)", "signs": "differ, but only by RPBE's"}, "in_rev-vdW-DF2": {"bonded": "O to 2 Mo", "bonded_on_the_clean_face": "O to 2 Mo", "bonds_to_the_slab_Å": {"O5–Mo(s)": [2.06, 2.13]}, "own_bonds_Å": {"C1–H2": 1.1, "C1–H3": 1.1, "C1–H4": 1.1, "C1–O5": 1.43}, "bader_charge_e": -0.6, "bader_charges_e": {"C1": 0.48, "H2": 0.01, "H3": 0.02, "H4": 0.01, "O5": -1.13}, "work_function_eV": {"the_layer_alone": 3.55, "with_it": 3.46}, "wavenumbers_cm-1": "64 119 139 162 331 379 1004 1124 1141 1408 1430 1436 2894 2965 2985", "to_the_nearest_spectators_Å": ["H4–H(l) 2.87", "O5–O(l) 3.01", "H4–O(l) 4.99"], "structure_Å": "C1 0.00 0.00 2.53; H2 0.79 0.26 3.25; H3 -0.77 -0.61 3.03; H4 -0.46 0.92 2.14; O5 0.57 -0.76 1.47; Mo(s) -0.56 -1.76 -0.04; Mo(s) 1.83 -0.28 -0.09; H(l) -3.25 1.62 2.13; O(l) -1.56 -2.88 1.50; O(l) -3.66 4.72 1.61"}, "notes": ["Some of the clean face's values are from a cell of another width."], "run_times": ["a search for a fragment's layers with the learned potential PET-MAD (225 atoms): 10,186 s on 16 vCPUs (AMD EPYC).", "anneals by molecular dynamics, and relaxations with a learned potential, and not DFT (141 atoms): 88 s on one shared H100.", "relaxations with a learned potential, and not DFT, 2 runs (141 to 146 atoms): 2 to 3 s each on one shared H100.", "rev-vdW-DF2 relaxation of a slab in our DFT code, 8 runs (141 to 146 atoms): 270 to 984 s each on 16 vCPUs (AMD EPYC).", "rev-vdW-DF2 single point on a slab in our DFT code, with a search for lower electronic states, 4 runs (141 to 146 atoms): 96 to 2,456 s each on 16 vCPUs (AMD EPYC, Intel Xeon).", "a search for a fragment's poses with the learned potential PET-MAD (104 atoms): 138 s on 16 vCPUs (Intel Xeon).", "a search for a fragment's poses among spectators with the learned potential PET-MAD (146 atoms): 881 s on 16 vCPUs (Intel Xeon).", "r²SCAN+rVV10 single point on a slab in our DFT code, with a search for lower electronic states, 2 runs (141 to 146 atoms): 347 to 479 s each on 16 vCPUs (AMD EPYC, Intel Xeon).", "optB88-vdW single point on a slab in our DFT code, with a search for lower electronic states, 2 runs (141 to 146 atoms): 109 to 267 s each on 16 vCPUs (AMD EPYC).", "RPBE single point on a slab in our DFT code, with a search for lower electronic states, 2 runs (141 to 146 atoms): 74 to 234 s each on 16 vCPUs (AMD EPYC, Intel Xeon).", "rev-vdW-DF2 force constants of an adsorbate by finite differences in our DFT code (146 atoms): 1,957 s on 16 vCPUs (Intel Xeon)."]}